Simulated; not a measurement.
{"formula": "Ba2BiInSe5", "space_group": "Cmc2_1", "property": "self-trapping of a carrier as a small polaron", "of": {"carrier": "electron"}, "method": {"name": "r²SCAN+rVV10 supercell at one k-point, searched from several distortions in PBEsol, with the carrier's self-interaction avoided by taking its energy from an orbital of the distorted, neutral cell and its forces from a run with a twentieth of it", "program": "VASP 6.6.1, with our DFT code for the permittivities", "known_error": "In 34 cases in oxides and halides, of which only three were free holes, it agreed with measurement on whether a carrier traps itself."}, "notes": ["A starting distortion around a single atom was calculated for Bi and In, and for no other element.", "Only a few of the crystal's bonds and sites were distorted, so a trap elsewhere isn't ruled out.", "The values leave out spin–orbit coupling."], "caution": "The crystal's structure or ground state is in some doubt; see the notes after the results.", "structure": {"cell": {"a": 4.325, "b": 19.093, "c": 13.23}, "sites": [["Ba", "4a", 0, 0.1134, 0], ["Ba", "4a", 0, 0.129, 0.3735], ["Bi", "4a", 0, 0.2163, 0.6632], ["In", "4a", 0, 0.442, 0.2438], ["Se", "4a", 0, 0.045, 0.6322], ["Se", "4a", 0, 0.2847, 0.0177], ["Se", "4a", 0, 0.3125, 0.32], ["Se", "4a", 0, 0.3585, 0.6843], ["Se", "4a", 0, 0.4957, 0.914]], "relaxed_in": "r²SCAN+rVV10", "starting_structure": "a measured one from the Crystallography Open Database"}, "values": {"trapping_energy_eV": 0.0}, "ground_state": {"method": "r²SCAN+rVV10", "program": "our DFT code", "energy_above_hull_meV_per_atom": 0, "magnetic_order": "none"}, "notes_on_the_results": {"notes": ["The supercell has 54 atoms, and its images lie 11.5 Å apart. In that cell, at one mean-value k-point, away from Γ, VASP relaxed three starting distortions with PBEsol, in which none bound the electron, and then the likeliest of them with r²SCAN+rVV10. In r²SCAN+rVV10, at that k-point, the undistorted cell's lowest empty orbital is 42% on Se, 37% on In and 17% on Bi, counting only what lies within spheres about the atoms, which would miss much of it if it is s-like.", "No self-trapped electron was found. From the likeliest starting structure it spread too far to count as localised in both functionals, even when the forces that it exerts on the atoms were artificially increased. So the trapping energy is given as 0. A large polaron, wider than the cell, isn't ruled out.", "The remaining notes are on the crystal's structure and ground state.", "Spin–orbit coupling narrows the gap in r²SCAN+rVV10 little, if at all. In our tests on such compounds of Pb, Bi or Po, that gap was typically 20 to 30% narrower than HSE06's, which may itself be too wide."]}, "run_times": {"this_property": ["Our DFT code, r²SCAN single point, 2 runs (18 atoms): 53 s (20 k-points) and 2.5 min (80 k-points) on 4 vCPUs (Intel Xeon).", "Our DFT code, r²SCAN single point with band energies (18 atoms, 20 k-points, bands at 48 k-points): 37 s on 16 vCPUs (AMD EPYC).", "Our DFT code, r²SCAN single point with band energies, 2 runs (18 atoms, 20 k-points): 70 s (bands at 6 k-points) and 79 s (bands at 10 k-points) on 4 vCPUs (Intel Xeon).", "Our DFT code, r²SCAN DFPT Γ-point phonons, permittivity and Born charges with their ground state (18 atoms, 40 k-points, further k-points of its own for the field's response): 18 min on 4 vCPUs (Intel Xeon 6975P-C)."]}}